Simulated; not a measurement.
{"formula": "CaCu4Sn2", "space_group": "I4/mcm", "property": "relaxed structure and formation energy", "method": {"name": "r²SCAN", "program": "dft", "known_error": "On alloys and other crystals with few anions or none in our tests, it missed measured formation enthalpies by 0.05 eV per atom and volumes by 1.5% on average. Its competing phases and elements may have used any of our builds. Put on one zero, their energies agreed within 0.13 meV per atom in nine of ten, but about one magnetic run in fifty ended in another state."}, "notes": ["A learned potential took the relaxation's first steps, and DFT finished it. No distortion of lower symmetry was looked for, except any that an order of spins or orbitals brings, so the crystal may be unstable against one.", "The values with spin–orbit coupling rest on a further run, with no atom moved. All the others leave it out.", "The hull is built from a list of measured and predicted phases of these elements, in the same method. Most of those were relaxed by a learned potential and then loosely by DFT, which in a few left the potential's cell as it was.", "In our tests the cohesive energies of 22 transition metals missed by 0.4 eV per atom on average, and a compound carries its elements' errors in proportion.", "The states at the Fermi level are averaged over about 0.1 eV.", "The formation energy is relative to fcc Ca, fcc Cu and grey Sn.", "Our list of phases has no other structure of this formula, so none was compared.", "r²SCAN puts grey tin, the reference for Sn, about 0.1 eV per atom too far below white tin, the metal (against the real difference in Mehl et al., arXiv:2010.07168). So a metal's formation energy can be about 0.1 eV too high for each Sn atom, as our fit to measured intermetallics also finds, with a wide scatter. That changes its energy above the hull only where elemental Sn is a competing phase."], "values": {"formation_energy_eV_per_atom": -0.218, "energy_above_hull_meV_per_atom": 24, "cohesive_energy_eV_per_atom": 3.67, "band_gap_eV": 0.0, "states_at_fermi_level_per_eV_per_atom": 0.28, "unenhanced_sommerfeld_coefficient_mJ_per_K2_per_mol_of_atoms": 0.66, "density_g_per_cm3": 7.08, "volume_Å3_per_atom": 17.8, "magnetic_order": "none", "formation_energy_with_spin_orbit_eV_per_atom": -0.217, "band_gap_with_spin_orbit_eV": 0.0, "states_at_fermi_level_with_spin_orbit_per_eV_per_atom": 0.28, "dimensions_of_bonding": 3, "is_polar": false, "nearest_neighbours_Å": {"Cu–Cu": 2.52, "Cu–Sn": 2.61, "Ca–Cu": 3.19}, "neighbours": {"Ca": "8 Cu at 3.19 Å, 8 Sn at 3.58 Å and 2 Ca at 3.87 Å", "Cu": "5 Cu (3 at 2.52 to 2.58 and 2 at 2.90 to 3.10 Å), 4 Sn (1 at 2.61, 1 at 2.62 and 2 at 2.71 Å) and 2 Ca at 3.19 Å", "Sn": "8 Cu (2 at 2.61, 2 at 2.62 and 4 at 2.71 Å) and 4 Ca at 3.58 Å"}, "shortest_distances_of_other_pairs_Å": {"Sn–Sn": 3.67}, "lowest_mixture_of_other_formulas": [{"formula": "CaCu2Sn2", "space_group": "C2/m", "share_of_atoms": 0.714, "formation_energy_eV_per_atom": -0.338, "structure_is_from": "the Materials Project"}, {"formula": "Cu", "share_of_atoms": 0.286}], "energy_above_that_mixture_meV_per_atom": 24}, "structure": {"cell": {"a": 8.026, "c": 7.739}, "sites": [["Ca", "4a", 0, 0, 0.25], ["Cu", "16l", 0.1368, 0.6368, 0.1629], ["Sn", "8h", 0.3384, 0.8384, 0]], "relaxed_in": "r²SCAN", "before_relaxation": {"source": "a calculated one from the Alexandria database", "space_group": "I4/mcm", "cell": {"a": 8.054, "c": 7.908}, "sites": [["Ca", "4a", 0, 0, 0.25], ["Cu", "16l", 0.1376, 0.6376, 0.1638], ["Sn", "8h", 0.3388, 0.8388, 0]]}}, "notes_on_the_results": {"notes": ["The relaxed crystal is itself among the listed phases, one from Alexandria.", "No lower state came from starting with parallel spins.", "Its electrons could fill whole bands, but these overlap the next by at least 1.79 eV."]}, "run_times": {"relaxation_and_ground_state": ["The learned potential PET-MAD, first guess at the structure, which DFT may not use (14 atoms): 13 s on 4 vCPUs (Intel Xeon).", "r²SCAN single point, 5 runs (14 atoms): from 6 s (5×5×5 k-mesh, light settings) to 30 s (5×5×5 k-mesh, spin-polarised, light settings) on 4 vCPUs (Intel Xeon), summing to 96 s.", "r²SCAN relaxation, 2 runs (14 atoms): 35 s (7×7×7 k-mesh, 4 steps) and 47 s (192 k-points, 5 steps) on 4 vCPUs (Intel Xeon).", "r²SCAN single point with band energies (14 atoms, 192 k-points, bands at 84 k-points): 62 s on 4 vCPUs (Intel Xeon Platinum 8488C).", "r²SCAN single point with density of states (14 atoms, 5×5×5 k-mesh, 10×10×10 k-mesh for the density of states): 21 s on 4 vCPUs (AMD EPYC).", "r²SCAN+SOC single point with density of states (14 atoms, 5×5×5 k-mesh, 10×10×10 k-mesh for the density of states): 95 s on 4 vCPUs (AMD EPYC).", "Together these used 25 vCPU-minutes."]}}